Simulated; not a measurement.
{"formula": "In3AlO6", "space_group": "R-3", "property": "point defect", "of": {"defect": "Mg on In's site"}, "method": {"name": "HSE06 supercell at one k-point, with the atoms held where r²SCAN left them after a search in PBEsol, and corrected for its size", "program": "VASP 6.6.1, with our DFT code for the band gap and the permittivities, and pydefect 0.10.1 for the correction", "known_error": "Only two deep acceptors' levels were checked, which were 0.06 and 0.13 eV deeper than measured; it binds localised holes less deeply than our study in r²SCAN, by up to 2 eV in the widest gaps."}, "notes": ["Charges from +3 to −1 were calculated, in a supercell of 80 atoms whose images lie 10.5 Å apart. There, at one mean-value k-point, away from Γ, VASP relaxed 17 defect structures with PBEsol, and then, with r²SCAN, the best at each charge that the defect held. A relaxation stops, often at its first step in the second functional, once it is predicted to gain under 4 meV more in the first or 8 meV in the second, and that gain is counted. One that runs out of steps may have up to 50 meV left. The size correction (after Kumagai and Oba) uses a static permittivity of 10.0 to 11.1 by axis.", "This Mg has no valence electron left to give once the defect's charge is −1, so at +1 the further holes are on the host's atoms. Only the nearest neighbours are listed, so longer bonds may be left out.", "The remaining notes are on the crystal's structure and ground state.", "The gap of an oxide of Zn, Cd, In or tetravalent Sn in r²SCAN is often half the real one."], "caution": "Some of these results are doubtful; see the notes after them.", "structure": {"cell": {"a": 8.851, "c": 10.459}, "sites": [["In", "18f", 0.0422, 0.267, 0.2066], ["Al", "3a", 0, 0, 0], ["Al", "3b", 0, 0, 0.5], ["O", "18f", 0.0246, 0.1979, 0.4031], ["O", "18f", 0.0265, 0.1829, 0.8877]], "relaxed_in": "r²SCAN", "starting_structure": "a calculated one from the Alexandria database"}, "values": {"host_band_gap_eV": 3.34, "stable_charges": null, "transition_levels": [{"charges": "+2/+1", "above_valence_band_eV": null, "below_conduction_band_eV": null}, {"charges": "+1/-1", "above_valence_band_eV": null, "below_conduction_band_eV": null}]}, "ground_state": {"method": "r²SCAN", "program": "our DFT code", "energy_above_hull_meV_per_atom": 25, "magnetic_order": "none"}, "notes_on_the_results": {"notes": ["VASP then ran HSE06 on four of the defect's structures and on the perfect cell, with the atoms held. Those are the states that were stable in r²SCAN or might become so, and the hybrid hasn't tested any other charge. The valence-band top is the perfect cell's highest level, moved by r²SCAN's step from its k-point to the true top, and the gap of 3.3 eV is HSE06's by our DFT code.", "The study in r²SCAN has these doubts. The closed shell at a charge of +1 came out unstable beside a stable open one, from whose structure it wasn't started. So a lower form or spin of it may have been missed, and its energy and levels aren't settled. By this method a hole also traps itself in the perfect crystal, by 0.36 eV, so no more than the rest of its depth binds it to the defect. The hybrid ran only on its structures, so a level beside a charge of +1 isn't settled here either.", "As the Fermi level rises through the gap, the defect's charge seems to go from +2 to +1, then −1. (+2/+1) isn't settled, and came out 0.36 eV above the valence-band top and 2.98 eV below the conduction-band bottom. (+1/−1) isn't settled, and came out 0.77 eV above the valence-band top and 2.56 eV below the conduction-band bottom. It takes more than one electron at once, but there the charge 0 lies 0.06 eV higher, so near that a negative U isn't shown.", "Counting from the valence-band top, the study from r²SCAN's energies, in the same gap, has (+2/0) unsettled at 0.39 eV; (0/−1) at 1.10 eV. That study's energy at a charge of 0 isn't plain r²SCAN's, whose self-interaction tends to spread a carrier. The trapped hole's energy is taken from its orbital, as calculated in the same structure without that carrier. Not all of that study's levels are settled.", "At a charge of −1, it has 6 O at 2.07 to 2.31 Å, where In had 6 O at 2.13 to 2.26 Å. At a charge of +1, it has 6 O at 1.95 to 2.28 Å, where In had 6 O at 2.13 to 2.26 Å, and lies 0.3 Å off the site, and one O atom has moved 1.4 Å off its site, and two O have formed a bond of 1.51 Å. At a charge of +2, with one unpaired electron and 81% of the atoms' spin on two O, it has 6 O at 1.99 to 2.40 Å, where In had 6 O at 2.13 to 2.26 Å, and lies 0.5 Å off the site, and one O atom has moved 1.6 Å off its site, and two O have formed a bond of 1.41 Å.", "At a charge of +2, HSE06 leaves a force of 2.4 eV/Å, net of any in the perfect cell, on an atom, so that state might gain up to some tenths of an eV by relaxing. With self-interaction taken out, the study in r²SCAN traps a hole 1.10 eV from the valence-band top, at a charge of 0. Methods can differ by half an eV or more on such a carrier, even on one structure.", "HSE06 often makes so wide a gap too narrow, by a few tenths of an eV or, in the widest, by over 2 eV, so levels may lie further from one edge or both than is given, and one just inside the true gap may be missed."]}, "run_times": {"this_property": ["Our DFT code, r²SCAN single point (20 atoms, 54 k-points): 8 s on 4 vCPUs (AMD EPYC).", "Our DFT code, HSE06 single point with band energies (20 atoms, 54 k-points, bands at 2 k-points): 81 s on 16 vCPUs (AMD EPYC).", "Our DFT code, r²SCAN single point with band energies (20 atoms, 81 k-points, bands at 4 k-points): 9 s on 4 vCPUs (AMD EPYC).", "Our DFT code, r²SCAN DFPT Γ-point phonons, permittivity and Born charges with their ground state (20 atoms, 81 k-points, further k-points of its own for the field's response): 68 s on 16 vCPUs (AMD EPYC).", "pydefect, finite-size charge corrections, 29 runs: 2 to 3 s each on 4 vCPUs, summing to 61 s.", "Its runs, timed or not, include those on the perfect crystal, and the semilocal search for the defect's structures."]}}